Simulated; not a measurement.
{"formula": "Cs2Rb2PtO4", "space_group": "C2/m", "property": "orbital make-up of the electronic states", "method": {"name": "r²SCAN, with Löwdin's projections of the states", "program": "our DFT code", "known_error": "In our tests on 61 crystals, our DFT code and VASP agreed within 0.05 eV on a centre and 1 point on a share nine times in ten, but another choice of orbitals often changes a share by 10 to 60% of itself, and typically moves a centre by 0.1 eV, or by 0.3 for an early metal's d and 0.7 for a metal's p."}, "notes": ["Our DFT code projects the states on free atoms' orbitals, made orthogonal by Löwdin's method, and our own script averages over energy, so counts and shares are approximate.", "A shell's centre is the mean energy of the middle 80% of its filled states, over all its element's atoms, and its marks are the means around their 10% and 90% points. Its count includes its share of the bonds, so a formally empty shell has one too.", "What a shell has below the lowest energy that is counted, as in the 2s bands of N, O and F, is left out, so its count can be short.", "Energies are from the valence-band top, and states are counted down to −12 eV, or −17 for Cs 5p and Rb 4p. A shell may have gaps between its marks, so its centre is a mean and needn't be a level. Weight in a distant band can pull a mark far out, and the centre too.", "The shares of the highest filled and the lowest empty state are means over any states that are degenerate with them. Those within 0.3 eV can differ, since a flatter band nearby can outweigh that state.", "The rest of the states lies in shells that aren't named, such as most elements' outer s, or in no orbital, as between the atoms. Most metals' empty p shells aren't projected on, so their neighbours' counts and shares take in part of that weight.", "The empty d shell of Cs isn't projected on, so the other atoms' shares take in part of that weight.", "These states are calculated without spin–orbit coupling, which would split Cs 5p, Pt 5d and Rb 4p.", "The remaining notes are on the crystal's structure and ground state.", "The magnetic orders were compared without spin–orbit coupling, which is strong on Pt, and can change which is lowest.", "r²SCAN can choose the wrong magnetic order, or give one to a crystal that really has none."], "caution": "The crystal's structure or ground state is in some doubt; see the notes after the results.", "values": {"filled_shells": {"Cs 5p": {"electrons_per_atom": 5.9, "centre_eV": -8.75, "lower_mark_eV": -9.2, "upper_mark_eV": -8.0}, "Rb 4p": {"electrons_per_atom": 5.9, "centre_eV": -11.51, "lower_mark_eV": -11.8, "upper_mark_eV": -11.2}, "Pt 5d": {"electrons_per_atom": 7.7, "centre_eV": -4.19, "lower_mark_eV": -6.2, "upper_mark_eV": -0.8}, "O 2p": {"electrons_per_atom": 5.1, "centre_eV": -2.61, "lower_mark_eV": -5.7, "upper_mark_eV": -0.7}}, "shares_within_0.3_eV_of_the_valence_band_top_percent": {"O 2p": 67, "Pt 5d": 28, "the rest": 5}, "shares_within_0.3_eV_of_the_conduction_band_bottom_percent": {"O 2p": 55, "Pt 5d": 39, "the rest": 6}, "shares_of_the_highest_filled_state_percent": {"O 2p": 68, "Pt 5d": 27, "the rest": 5}, "shares_of_the_lowest_empty_state_percent": {"O 2p": 55, "Pt 5d": 38, "the rest": 7}}, "structure": {"cell": {"a": 10.237, "b": 6.641, "c": 6.352, "beta": 108.76}, "sites": [["Cs", "4i", 0.3849, 0, 0.1702], ["Rb", "4i", 0.1913, 0, 0.5913], ["Pt", "2a", 0, 0, 0], ["O", "8j", 0.1104, 0.2068, 0.1932]], "relaxed_in": "r²SCAN", "starting_structure": "a calculated one, made by putting other elements into a structure from the Materials Project or the Crystallography Open Database and relaxing it with the learned potential PET-OMat"}, "ground_state": {"method": "r²SCAN", "program": "our DFT code", "energy_above_hull_meV_per_atom": 0, "magnetic_order": "antiferromagnetic"}, "notes_on_the_results": {"notes": ["The highest energy at which Cs 5p holds most of the states is −8.14 eV, and the next band begins 1.60 eV above that. The highest energy at which Rb 4p holds most of the states is −11.24 eV, and the next band begins 1.90 eV above that.", "The remaining notes are on the crystal's structure and ground state.", "In its magnetic order, a distortion strains the crystal by up to 0.5% and shifts atoms by up to 0.05 Å, which is averaged out in the structure that is given.", "Without a U, the gap in r²SCAN of a compound with moments on an open d shell can be several times too narrow."]}, "run_times": {"this_property": ["Our DFT code, r²SCAN single point with density of states (18 atoms, 75 k-points, 450-point k-mesh for the density of states, spin-polarised): 2.1 min on 16 vCPUs (AMD EPYC)."]}}